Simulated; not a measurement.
{"formula": "NaUBr5", "space_group": "C2/c", "property": "orbital make-up of the electronic states", "method": {"name": "r²SCAN+U (U = 1 eV on uranium), with Löwdin's projections of the states", "program": "dft", "known_error": "We haven't tested it with a U on an f shell, and without a U another choice of orbitals often changes a share by 10 to 60% of itself, and typically moves a centre by 0.1 eV, or by 0.3 for an early metal's d and 0.7 for a metal's p."}, "notes": ["The DFT code projects the states on free atoms' orbitals, made orthogonal by Löwdin's method, and our own script averages over energy, so counts and shares are approximate.", "A shell's centre is the mean energy of the middle 80% of its filled states, over all its element's atoms, and its marks are the means around their 10% and 90% points. Its count includes its share of the bonds, so a formally empty shell has one too.", "Energies are from the valence-band top, and states are counted down to −12 eV, or −17 for U 6d and Br 4p. A shell may have gaps between its marks, so its centre is a mean and needn't be a level. Weight in a distant band can pull a mark far out, and the centre too.", "The U lowers the filled states of the shell that it acts on and raises the empty ones, so these figures depend on its size.", "In reality the 5f states of U are much changed by spin–orbit coupling and by correlation, which are left out, so their figures are only a rough guide.", "The shares of the highest filled and the lowest empty state are means over any states that are degenerate with them. Those within 0.3 eV can differ, since a flatter band nearby can outweigh that state.", "The rest of the states lies in shells that aren't named, such as most elements' outer s, or in no orbital, as between the atoms. Most metals' empty p shells aren't projected on, so their neighbours' counts and shares take in part of that weight.", "The d shell of U is wide enough to take in part of the neighbours' states, so its weight in the filled states can be too high.", "These states are calculated without spin–orbit coupling, which would split Br 4p.", "The remaining notes are on the crystal's structure and ground state.", "The ground state's moments on uranium are the spins alone, without the orbital moments that spin–orbit coupling brings. The real moments on uranium, and their order, may be quite different, or they may vanish.", "In our tests on UO₂, CeO₂ and CeF₃, the gap in r²SCAN+U was about 1 to 3 eV too narrow (against the measured gaps in Chen and Kaltsoyannis, J. Phys. Chem. C 126, 11426, 2022; Lukens et al., Chemical Science, 2023; and Itoh et al., Journal of Luminescence, 2009).", "With spin–orbit coupling a gap in r²SCAN+U is usually too narrow, so it needn't be nearer the real one than the gap without.", "r²SCAN+U can choose the wrong magnetic order, or give one to a crystal that really has none."], "caution": "The crystal's structure or ground state is in some doubt; see the notes after the results.", "values": {"filled_shells": {"U 6d": {"electrons_per_atom": 2.2, "centre_eV": null, "lower_mark_eV": null, "upper_mark_eV": -1.6}, "U 5f": {"electrons_per_atom": 2.8, "centre_eV": -0.55, "lower_mark_eV": -1.7, "upper_mark_eV": 0.0}, "Br 4p": {"electrons_per_atom": 5.3, "centre_eV": -1.64, "lower_mark_eV": -2.8, "upper_mark_eV": -0.7}}, "shares_within_0.3_eV_of_the_valence_band_top_percent": {"U 5f": 78, "Br 4p": 21, "the rest": 1}, "shares_within_0.3_eV_of_the_conduction_band_bottom_percent": {"U 5f": 87, "Br 4p": 12, "the rest": 1}, "shares_of_the_highest_filled_state_percent": {"U 5f": 75, "Br 4p": 24, "the rest": 1}, "shares_of_the_lowest_empty_state_percent": {"U 5f": 89, "Br 4p": 10, "the rest": 1}}, "structure": {"cell": {"a": 10.697, "b": 9.488, "c": 11.151, "beta": 115.07}, "sites": [["Na", "4e", 0, 0.0889, 0.25], ["U", "4c", 0.25, 0.25, 0], ["Br", "4e", 0, 0.7522, 0.25], ["Br", "8f", 0.0953, 0.3207, 0.133], ["Br", "8f", 0.2008, -0.0311, 0.0205]], "relaxed_in": "r²SCAN+U (U = 1 eV on uranium)", "starting_structure": "a calculated one from the Alexandria database"}, "ground_state": {"method": "r²SCAN+U", "program": "dft", "energy_above_hull_meV_per_atom": 47, "magnetic_order": "antiferromagnetic", "kind_of_order_is_decided_in_this_method": false}, "notes_on_the_results": {"notes": ["Part of U 6d lies far down, among the s bands, which pull its lower mark down to −13.9 eV, and can pull its centre too, which comes out at −3.93 eV, so neither is given as a value.", "The remaining notes are on the crystal's structure and ground state.", "The crystal's relaxation moved far from the starting structure.", "Started from a learned potential's guess instead, DFT relaxes the crystal into another form, with space group C2/c and 39.20 Å³ per atom, which is 5 meV per atom lower, and which the energy above the hull doesn't count.", "The electrons with a U may settle in several states, and this is the lowest that a search found in this cell."]}, "run_times": {"this_property": ["r²SCAN+U single point with density of states (14 atoms, 48 k-points, 384-point k-mesh for the density of states, spin-polarised): 98 s on 16 vCPUs (AMD EPYC)."]}}